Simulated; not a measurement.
{"formula": "V2S", "space_group": "P4/nmm", "property": "electron–phonon coupling and superconductivity", "method": {"name": "An attempt at harmonic phonons and their coupling to the electrons by linear response in r²SCAN, without spin–orbit coupling, and then at the isotropic Eliashberg equations, with an assumed μ* of 0.13, the conventional value (arXiv:cond-mat/9604124), which we take at the phonons' root mean square energy", "program": "dft", "known_error": "In our tests on 39 superconductors it gave 0.3 to 5.5 times the measured transition temperature, and typically 1.3 times, on 20 its λ was typically 1.5 times the value inferred from experiment, and a few metals that hardly superconduct, or don't, got transitions of up to 12 K."}, "notes": ["Spin fluctuations are left out, and if they are strong here they would lower the transition, or remove it.", "In our test, V and two compounds of Ni got three to five times their measured transitions, and other crystals that are rich in V, Cr or Ni may too.", "The second relaxation and the linear response have no dispersion forces."], "caution": "Some of these results are doubtful; see the notes after them.", "values": {"electron_phonon_coupling_lambda": null, "superconducting_temperature_K": null}, "structure": {"origin_choice": 2, "cell": {"a": 3.075, "c": 9.043}, "sites": [["V", "2c", 0.25, 0.25, 0.0757], ["V", "2c", 0.25, 0.25, 0.7545], ["S", "2c", 0.25, 0.25, 0.3511]], "relaxed_in": "r²SCAN+rVV10", "starting_structure": "a guess, made by putting other elements into a structure that a learned potential had relaxed, and scaling its cell"}, "ground_state": {"method": "r²SCAN+rVV10", "program": "dft", "energy_above_hull_meV_per_atom": 151, "magnetic_order": "antiferromagnetic", "kind_of_order_is_decided_in_this_method": false}, "notes_on_the_results": {"notes": ["No value is given. The ground state has moments, which a run in PBEsol didn't keep, and this calculation is of the crystal without them.", "The run's numbers follow all the same. They may be far off.", "The DFT code relaxed the crystal again in r²SCAN, where its volume is 1.9% larger. Linear response gave its harmonic phonons and their coupling to the electrons, on a mesh that stands for a supercell 12 Å wide. The electrons' smearing of 0.4 eV, with which the phonons were calculated, can hide a weak charge-density wave. For the sums over the Fermi surface, the phonons and their coupling were interpolated onto a much denser mesh.", "Coupling: λ = 0.78, with 0.74 states per eV per atom at r²SCAN's Fermi level. The phonons that couple have a logarithmic mean of 19.7 meV and a root mean square of 25.1 meV, so λ⟨ω²⟩ = 492 meV². That product goes inversely as the mass of the atoms that move, so it weighs light atoms most, and compares the strength of scattering only between crystals of like masses. The highest phonon is 47.3 meV.", "Phonons under 20.8 meV give half of λ. By wavevector, the 23% of the zone that couples most strongly gives half. The three lowest of the 18 branches give 40%. By the atoms that move, V gives 0.55 and S gives 0.23.", "Transition: the isotropic Eliashberg equations give 7.5 K with an assumed repulsion of μ* = 0.13 at the phonons' root mean square energy, 9.8 K with 0.10 and 5.5 K with 0.16. McMillan's formula gives 8.1 K, and Allen and Dynes's 8.5 K.", "The anisotropic equations, which let the gap vary over the Fermi surface as it can in a clean crystal, and follow the density of states away from the Fermi level, give 8.4 K. At a quarter of that temperature, the middle 90% of the states at the Fermi level have gaps of 0.84 to 1.61 meV, a spread of 61% of their mean.", "The coupling makes the electrons 1 + λ = 1.78 times as heavy, and with that their heat capacity over the temperature is γ = 9.27 mJ/(mol K²) per formula unit. The bands alone give a plasma energy of E = 2.7 eV and a Fermi speed of v = 0.23 × 10⁶ m/s, in the mean over directions. Without defects, the London penetration depth is then ħc√(1 + λ)/E = 99 nm. Mitrović's fit gives a superconducting gap of Δ = 1.18 meV for the isotropic transition, and so a coherence length of ħv/(πΔ(1 + λ)) = 22.9 nm.", "With an eighth of the points on the mesh for the Fermi surface, λ comes out 2% higher, and the transition 0.3 K higher. The full mesh's density of states is within 3% of the converged one. The phonons' own mesh wasn't refined. At q = (0, 0, 0.5), q = (0.5, 0, 0.5) and q = (0.5, 0.5, 0.5) in the reciprocal axes of the cell that is given, where a distortion would double the primitive cell, the phonons are merely interpolated, so an instability there could be missed.", "The remaining notes are on the crystal's structure and ground state.", "The magnetic order is undecided, since the lowest states are too close to rank with confidence. DFT often gives a metal weak moments that the real one lacks, so this one's may not be real."]}, "run_times": {"this_property": ["r²SCAN single point (6 atoms, 128 k-points): 4 s on 4 vCPUs (AMD EPYC).", "r²SCAN relaxation (6 atoms, 432 k-points, 6 steps): 11 s on 4 vCPUs (AMD EPYC).", "r²SCAN relaxation (6 atoms, 1,014 k-points, 4 steps): 5 s on 16 vCPUs (AMD EPYC).", "r²SCAN DFPT electron–phonon coupling with its ground state, Boltzmann resistivity and Eliashberg equations (6 atoms, 432 k-points, 16-point q-mesh, 8,192-point fine k- and q-mesh): 24 min on 16 vCPUs (AMD EPYC).", "Together these used 6.5 vCPU-hours."]}}